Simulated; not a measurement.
{"formula": "Ti6Zn5Sn", "space_group": "Cmmm", "property": "Mössbauer parameters", "of": {"nucleus": "119Sn"}, "method": {"name": "r²SCAN", "program": "dft", "known_error": "In our tests its isomer shifts missed 27 measured ones by 0.12 mm/s on average, and its splittings were typically a quarter off, and too large for tin(II)."}, "notes": ["The parameters are for atoms at rest. Velocities are for the γ ray of 23.87 keV. The splitting has the sign of eQVzz, for the excited level's tabulated quadrupole moment Q of −132 mb (Stone, IAEA, INDC(NDS)-0833, 2021).", "The hyperfine field rests on the calculated magnetic order, leaves out its orbital and dipolar parts, and isn't given as a value. At Sb in Pd₂MnSb it was 15% too large (Phys. Rev. C 13, OSTI 7362589).", "The isomer shift is against CaSnO₃ or SnO₂, from the density at the nucleus by a straight line that is fitted to the measured shifts of 27 sites. How well it ranks similar crystals hasn't been tested.", "Spin–orbit coupling is left out, which can move the gradients at and beside Sn. In our tests it moved some heavy elements' by next to nothing, and Bi's in Bi₂Se₃ by over half.", "The gradients are those of the magnetic state, whose order, uneven filling of the orbitals or slight distortion can give a site a gradient or an asymmetry that the structure's symmetry forbids.", "The remaining notes are on the crystal's structure and ground state.", "r²SCAN can give a metal moments that are too large, or that the real one lacks, and can choose the wrong order."], "structure": {"cell": {"a": 3.985, "b": 11.994, "c": 8.05}, "sites": [["Ti", "4k", 0, 0, 0.2363], ["Ti", "8n", 0, 0.3313, 0.2402], ["Zn", "2b", 0.5, 0, 0], ["Zn", "4i", 0, 0.1671, 0], ["Zn", "4j", 0, 0.1739, 0.5], ["Sn", "2c", 0.5, 0, 0.5]], "relaxed_in": "r²SCAN", "starting_structure": "a calculated one from the Alexandria database"}, "values": {"sites": {"Sn": {"isomer_shift_mm_per_s": 1.6, "quadrupole_splitting_mm_per_s": 1.1, "Vzz_1e21_V_per_m2": -13.3, "asymmetry": 0.04, "Vzz_axis": "along c", "contact_hyperfine_field_T": null}}}, "ground_state": {"method": "r²SCAN", "program": "dft", "energy_above_hull_meV_per_atom": 16, "magnetic_order": "antiferromagnetic"}, "notes_on_the_results": {"notes": ["At Sn the calculation gives a contact hyperfine field of zero.", "By Löwdin's projections, Sn's valence shell holds 1.47 s and 3.64 p electrons, of which the p orbital along the axis of Vzz holds 1.24 electrons, and the two across it 1.20 each on average. These counts move charge from anions to cations, so they compare only between sites with like neighbours, and to about 0.03 electron. In our tests an imbalance of under 0.2 electron followed the gradient poorly. In a few test crystals an s electron was worth about +3.6 mm/s of shift, and a p electron −0.4."]}, "run_times": {"this_property": ["r²SCAN single point with electric field gradients, 2 runs (24 atoms, spin-polarised): 61 s (216 k-points) and 1.8 min (480 k-points) on 16 vCPUs (AMD EPYC).", "r²SCAN single point (24 atoms, 384 k-points, spin-polarised): 2.0 min on 16 vCPUs (AMD EPYC).", "Together these used 77 vCPU-minutes."]}}